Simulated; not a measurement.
{"subject": "Diffusion of one Bi adatom on bare Si(100), with buckled dimers (p(2×2))", "series": ["Adatoms on bare Si(100), with buckled dimers (p(2×2)), in which the adatom changes", "Bi adatoms on bare faces of compounds and semiconductors, in which the substrate changes"], "substrate": "The cell has H₁₆Si₅₆ and one adatom, in 10.87 × 10.87 Å at 90°, and is 24.7 Å high. The slab was cut from the bulk crystal, with 7 atomic layers and an H-capped back. The lowest 2 layers and their H are held. Its lattice constants are r²SCAN+rVV10's. The p(2×2) buckling stands in for the real face's closely related c(4×2). The clean slab was relaxed in each semilocal method, also from one random shake, which found nothing lower by over 0.02 eV.", "method": {"r²SCAN+rVV10": "Plane-wave PAW in the DFT code, with a cutoff of 510 eV (the middle of a smooth one), 2 × 2 k-points shifted off Γ, Gaussian smearing of 0.01 eV extrapolated to zero, and a dipole correction. Spin is collinear, with a free moment. Each site and saddle is converged to 0.03 eV/Å on DFT's own forces, and each saddle's DFT curvature along its path is negative or nearly zero, unless a doubt says otherwise. Forces had an SCF tolerance of 1e-6 eV an atom, which is looser than the default. Each energy had the default, and the program's search for lower electronic states.", "rev-vdW-DF2": "Converged in the same way in the same cell, with a cutoff of 510 eV. r²SCAN+rVV10's points didn't give its barriers, so it had a search of its own, from those paths.", "PBEsol": "Converged in the same way in the same cell, with a cutoff of 510 eV. r²SCAN+rVV10's points didn't give its barriers, so it had a search of its own, from those paths.", "HSE06+D3(BJ)": "Single points on r²SCAN+rVV10's structures, at 510 eV, with the search for lower electronic states. D3 has its published weights, under which its coefficients can jump along a path, so the barriers are HSE06's without it. Only each route's highest saddle was repeated.", "search": "The learned potential PET-MAD-S v1.6.0, corrected to this case's 467 r²SCAN+rVV10 points, proposed the structures. From 17 unlike places it found 36 sites and traced 297 paths between sites. Exchange with the surface's atoms isn't covered. Every energy here is DFT's, but which sites a saddle joins, and the stability of each point in other directions, rest on that corrected potential. One more round let routes stop at minima beneath the surface that lie above the lowest site, and gave no clearly lower route on the corrected potential.", "left_out": "The energies have no zero-point or thermal part, and no spin–orbit coupling. The cell is neutral, and the surface has no defects but those named."}, "known_errors": ["Against 87 measured barriers on flat faces, mostly of metals, r²SCAN+rVV10's median error is 26% (0.08 eV), more often too high than too low, which misses our mark of 20%. Between cases that share an adatom or a substrate and differ by over 0.1 eV, it has the right order in 169 of 186 pairs, with a mean error of 47% of the mean difference. The measurements have errors too, and those of different laboratories sometimes differ severalfold. Only 9 of them aren't on metals (Ge(001), Si(001), TiO2(110), graphene), and there the median error is 31% (0.09 eV), or 26% in PBEsol.", "Against 26 measured adsorption energies of metal atoms, nearly all on metals, r²SCAN+rVV10's median error is 26% (0.53 eV; always guessing the measured median gives 15%), and it binds too strongly in 21. That misses our mark of 10%.", "A harder search from other starts, begun on another potential, was made for 19 random cases of this sort (4 slower ones, on the less symmetric faces above all, had not ended, and may do worse). It changed 1 of 18 barriers by over 0.03 eV (+0.12 eV), and 3 more had a value in only one of the searches. Rearranged structures are only met by chance, and it met one over 0.1 eV below the usual search's lowest in 4 of those cases. In one its lowest site was 0.1 eV (3%) lower.", "Thicker or wider slabs of this sort weren't tried with an adatom."], "meanings": "An adsorption energy is from the clean slab and the free atom, and is negative where the atom binds. A barrier for hopping is the highest saddle on the lowest route that was found from the adatom's lowest site to a copy of it, less that site's energy. A structure counts as rearranged, and not as a site, if an atom of the slab has left its place, or if the adatom lies over 2 Å below where it would touch the slab from above (by covalent radii).", "doubts": ["Some of these results are doubtful; see the notes after them."], "energies_eV": {"barrier for hopping, in the easiest direction": {"r²SCAN+rVV10": 0.256, "rev-vdW-DF2": 0.168, "PBEsol": 0.348, "HSE06": 0.361}, "barrier for hopping, in any other direction": {"r²SCAN+rVV10": 0.721, "PBEsol": 0.801, "HSE06": 0.979}, "adsorption energy": {"r²SCAN+rVV10": -2.726, "rev-vdW-DF2": -2.749, "PBEsol": -2.989, "HSE06+D3(BJ)": -2.843}}, "agreement_between_methods": ["The barrier for hopping spans 0.193 eV among these 4 methods, or 68% of their mean size.", "The adsorption energy spans 0.263 eV among these 4 methods, or 9% of their mean size.", "They agree on the sign of each energy that more than one of them gives."], "rates_per_second": {"about": "At 25, 100, 250 and 400 °C, for crossing one copy of that saddle from the site that its barrier counts from, by transition-state theory with no tunnelling or recrossing. Every method takes r²SCAN+rVV10's prefactors, which treat the adatom alone, on a held slab, as a quantum harmonic oscillator. The prefactors haven't been checked against measurements, and an error of 0.1 eV in a barrier changes a rate 49-fold at 25 °C and 5.6-fold at 400 °C.", "hopping, in the easiest direction": {"prefactor": "8.5e11, 8.5e11, 8.5e11, 8.5e11 (from vibrations of 0.7, 1.7 and 3.4 THz at the site, and 1.5 and 3.2 THz across the saddle)", "note": "The barrier is under 3 kT from 400 °C in rev-vdW-DF2. The motion is then no longer by separate hops, and the rate is only a scale.", "r²SCAN+rVV10": "4.0e7, 3.0e8, 2.9e9, 1.0e10", "rev-vdW-DF2": "1.2e9, 4.6e9, 2.0e10, 4.7e10", "PBEsol": "1.1e6, 1.7e7, 3.8e8, 2.1e9", "HSE06": "6.7e5, 1.1e7, 2.8e8, 1.7e9", "fastest_over_slowest": "1.8e3, 4.0e2, 72, 28"}, "hopping, in any other direction": {"prefactor": "1.4e12, 1.4e12, 1.4e12, 1.4e12 (from vibrations of 0.7, 1.7 and 3.4 THz at the site, and 1.2 and 2.5 THz across the saddle)", "r²SCAN+rVV10": "9.0e-1, 2.5e2, 1.6e5, 5.5e6", "rev-vdW-DF2": "1.7e1, 2.7e3, 8.4e5, 2.0e7", "PBEsol": "4.0e-2, 2.1e1, 2.6e4, 1.4e6", "HSE06": "3.9e-5, 8.3e-2, 5.1e2, 6.4e4", "fastest_over_slowest": "4.4e5, 3.2e4, 1.7e3, 3.2e2"}}, "routes_in_r²SCAN+rVV10": {"barrier for hopping, in the easiest direction": "The route runs along the dimer rows. On the corrected potential the route has 6 moves, of 0.1, 3.9, 0.1, 3.9, 0.1 and 0.1 Å, and advances by (-5.4, -5.4) Å. A move of under 0.3 Å is the surface's own rearrangement, such as a dimer's flip.", "barrier for hopping, in any other direction": "The route runs across the dimer rows. On the corrected potential the route has 15 moves, of 0.1, 0.1, 1.4, 1.8, 0.1, 0.5, 0.0, 2.8, 0.5, 0.1, 1.8, 0.1, 1.5, 0.1 and 0.1 Å, and advances by (5.4, -5.4) Å. A move of under 0.3 Å is the surface's own rearrangement, such as a dimer's flip."}, "sites_and_saddles_in_r²SCAN+rVV10": {"lowest site": {"nearest_neighbours_A": "1 Si at 2.66, 1 Si at 2.68", "height_over_the_clean_slab's_outermost_atom_A": 2.03, "most_displaced_atom_of_the_slab": "Si, by 0.47 Å", "adatom's_Bader_charge_e": 0.13, "adatom's_Hirshfeld_moment_muB": 0.83, "cell's_moment_muB": 1.0, "highest_filled_and_lowest_empty_level_at_the_sampled_k_points_from_the_vacuum_eV": {"r²SCAN+rVV10": [-4.9, -4.37], "HSE06+D3(BJ)": [-5.07, -4.17]}, "atoms_around_the_adatom_A": "Bi 0.00 0.00 0.00; Si 0.86 -0.86 -2.37; Si -0.81 0.82 -2.42; Si -2.63 -0.22 -3.49; Si 0.22 2.63 -3.49; Si 0.01 -2.72 -3.52; Si 2.72 -0.01 -3.52"}, "saddle of the hop in the easiest direction": {"energy_over_the_lowest_site_eV": 0.256, "nearest_neighbours_A": "1 Si at 2.68, 1 Si at 2.73", "height_over_the_clean_slab's_outermost_atom_A": 1.8, "most_displaced_atom_of_the_slab": "Si, by 0.47 Å", "adatom's_Bader_charge_e": 0.16, "adatom's_Hirshfeld_moment_muB": -0.51, "cell's_moment_muB": 1.0, "highest_filled_and_lowest_empty_level_at_the_sampled_k_points_from_the_vacuum_eV": {"r²SCAN+rVV10": [-4.74, -4.26], "HSE06+D3(BJ)": [-4.88, -4.12]}, "adatom's_rough_share_of_the_motion_along_the_path": 0.65, "atoms_around_the_adatom_A": "Bi 0.00 0.00 0.00; Si -1.47 -0.05 -2.25; Si 0.27 -1.65 -2.16; Si 1.24 2.42 -2.06; Si 3.02 0.86 -2.19; Si -0.52 1.70 -3.43; Si 2.08 -0.88 -3.41"}, "saddle of the hop in another direction": {"energy_over_the_lowest_site_eV": 0.721, "nearest_neighbours_A": "1 Si at 2.72, 1 Si at 3.23", "height_over_the_clean_slab's_outermost_atom_A": 1.07, "most_displaced_atom_of_the_slab": "Si, by 0.65 Å", "adatom's_Bader_charge_e": 0.27, "adatom's_Hirshfeld_moment_muB": 0.72, "cell's_moment_muB": 1.0, "highest_filled_and_lowest_empty_level_at_the_sampled_k_points_from_the_vacuum_eV": {"r²SCAN+rVV10": [-4.79, -4.32], "HSE06+D3(BJ)": [-4.89, -4.18]}, "adatom's_rough_share_of_the_motion_along_the_path": 0.8, "atoms_around_the_adatom_A": "Bi 0.00 0.00 0.00; Si -0.46 2.29 -1.40; Si -1.55 0.69 -2.75; Si -3.06 -0.28 -1.22; Si 2.92 -1.12 -1.16; Si 1.37 -2.12 -2.61; Si -0.09 -0.76 -3.89"}, "other site 1": {"energy_over_the_lowest_site_eV": 0.085, "nearest_neighbours_A": "2 Si at 2.67", "height_over_the_clean_slab's_outermost_atom_A": 2.03, "most_displaced_atom_of_the_slab": "Si, by 0.86 Å", "adatom's_Bader_charge_e": 0.13, "adatom's_Hirshfeld_moment_muB": 0.83, "cell's_moment_muB": 1.0, "highest_filled_and_lowest_empty_level_at_the_sampled_k_points_from_the_vacuum_eV": {"r²SCAN+rVV10": [-4.85, -4.16]}, "atoms_around_the_adatom_A": "Bi 0.00 0.00 0.00; Si -0.82 0.84 -2.39; Si 0.81 -0.87 -2.39; Si 0.13 2.69 -3.49; Si 2.63 0.05 -3.54; Si -2.66 -0.06 -3.52; Si -0.16 -2.71 -3.49"}, "other site 2": {"energy_over_the_lowest_site_eV": 0.087, "nearest_neighbours_A": "2 Si at 2.67", "height_over_the_clean_slab's_outermost_atom_A": 2.03, "most_displaced_atom_of_the_slab": "Si, by 0.86 Å", "adatom's_Bader_charge_e": 0.13, "adatom's_Hirshfeld_moment_muB": 0.83, "cell's_moment_muB": 1.0, "highest_filled_and_lowest_empty_level_at_the_sampled_k_points_from_the_vacuum_eV": {"r²SCAN+rVV10": [-4.86, -4.16]}, "atoms_around_the_adatom_A": "Bi 0.00 0.00 0.00; Si 0.86 -0.82 -2.39; Si -0.77 0.90 -2.39; Si -2.59 -0.02 -3.54; Si -0.10 -2.66 -3.49; Si 2.70 0.09 -3.51; Si 0.20 2.74 -3.48; Si -1.72 -3.59 -2.02"}}, "in_the_other_searches": {"rev-vdW-DF2": {"lowest site": {"nearest_neighbours_A": "1 Si at 2.68, 1 Si at 2.70", "size_of_the_adatom's_moment_muB": 0.77}, "saddle of the easiest hop": {"nearest_neighbours_A": "1 Si at 2.83, 1 Si at 2.86, 1 Si at 2.94, 1 Si at 3.11", "size_of_the_adatom's_moment_muB": 0.0}}, "PBEsol": {"lowest site": {"nearest_neighbours_A": "1 Si at 2.69, 2 Si at 2.72", "size_of_the_adatom's_moment_muB": 0.0}, "saddle of the easiest hop": {"nearest_neighbours_A": "1 Si at 2.72, 1 Si at 2.74", "size_of_the_adatom's_moment_muB": 0.66}}}, "clean_surface": {"band_edges_on_a_Γ_centred_2x2_mesh_from_the_vacuum_eV": {"r²SCAN+rVV10": [-5.36, -4.98], "HSE06+D3(BJ)": [-5.52, -4.79]}, "the_same_at_the_k_points_of_the_adatom's_runs,_which_can_miss_the_edges": {"r²SCAN+rVV10": [-5.35, -4.9], "HSE06+D3(BJ)": [-5.51, -4.7]}}, "free_atom": {"moment_muB": {"r²SCAN+rVV10": 3.0, "rev-vdW-DF2": 3.0, "PBEsol": 3.0, "HSE06+D3(BJ)": 3.0}}, "notes_on_the_results": {"doubts": ["The search in r²SCAN+rVV10 and PBEsol ended with a site or path that DFT hadn't converged and that might change a barrier.", "The search in r²SCAN+rVV10 stopped at its limit of paths or time, with rival routes untraced, so a barrier may be too high, and the direction that is called the easiest is only the easiest that was found.", "At the saddle of the hop in another direction an atom far from the adatom has moved by 0.5 Å, so its energy probably depends on the cell's size.", "At the other site 2 an atom far from the adatom has moved by 0.9 Å, so its energy probably depends on the cell's size.", "For the lowest site, saddle of the hop in the easiest direction, saddle of the hop in another direction and clean slab, the program warned in HSE06+D3(BJ) that D3's coefficients switch near this geometry, which affects the adsorption energy."]}, "run_times": ["r²SCAN+rVV10 relaxation of a clean slab (72 atoms): 61 s on 16 vCPUs (AMD EPYC).", "search for sites and paths on the learned potential PET-MAD-S v1.6.0 (73 atoms): 627 s on 8 vCPUs (AMD EPYC).", "r²SCAN+rVV10 single points that steer the search in the DFT code, 82 runs (73 atoms): 57 to 800 s each on 16 vCPUs (AMD EPYC, AMD EPYC 9755, Intel Xeon, Intel Xeon 6975P-C).", "search for sites and paths on the learned potential PET-MAD-S v1.6.0, corrected to the DFT points so far, 2 runs (73 atoms): 1,205 to 1,228 s each on 8 vCPUs (AMD EPYC).", "r²SCAN+rVV10 points that settle a minimum, and its search for lower states, in the DFT code, 7 runs (73 atoms): 182 to 811 s each on 16 vCPUs (AMD EPYC, Intel Xeon).", "r²SCAN+rVV10 points that settle a saddle, and its search for lower states, in the DFT code, 41 runs (73 atoms): 175 to 5,517 s each on 16 vCPUs (AMD EPYC, AMD EPYC 9755, Intel Xeon, Intel Xeon 6975P-C).", "search for sites and paths on the learned potential PET-MAD-S v1.6.0, corrected to the DFT points so far, 39 runs (73 atoms): 1,298 to 7,274 s each on 16 vCPUs (AMD EPYC, Intel Xeon).", "r²SCAN+rVV10 single points that steer the search in the DFT code, 2 runs (73 atoms): 17 to 18 s each on one H100.", "r²SCAN+rVV10 points that settle a saddle, and its search for lower states, in the DFT code, 2 runs (73 atoms): 33 to 51 s each on one H100.", "r²SCAN+rVV10 single point of a clean slab, with the search for lower states, in the DFT code (72 atoms): 67 s on 16 vCPUs (AMD EPYC).", "r²SCAN+rVV10 states of a free atom in the DFT code (1 atoms): 66 s on 8 vCPUs (AMD EPYC).", "r²SCAN+rVV10 single point of a clean slab, for its band edges, in the DFT code (72 atoms): 7 s on one H100.", "r²SCAN+rVV10 single points for the adatom's vibrations in the DFT code, 3 runs (73 atoms): 23 to 28 s each on one H100.", "rev-vdW-DF2 relaxation of a clean slab, 2 runs (72 atoms): 26 to 85 s each on 16 vCPUs (AMD EPYC).", "rev-vdW-DF2 single point of a clean slab, with the search for lower states, in the DFT code (72 atoms): 47 s on 16 vCPUs (AMD EPYC).", "rev-vdW-DF2 states of a free atom in the DFT code (1 atoms): 38 s on 8 vCPUs (AMD EPYC).", "rev-vdW-DF2 points that settle a saddle, and its search for lower states, in the DFT code, 24 runs (73 atoms): 38 to 247 s each on one H100.", "rev-vdW-DF2 points that settle a minimum, and its search for lower states, in the DFT code, 7 runs (73 atoms): 28 to 50 s each on one H100.", "rev-vdW-DF2 single points that steer the search in the DFT code, 56 runs (73 atoms): 12 to 32 s each on one H100.", "PBEsol relaxation of a clean slab, 2 runs (72 atoms): 13 to 61 s each on 16 vCPUs (AMD EPYC).", "PBEsol single point of a clean slab, with the search for lower states, in the DFT code (72 atoms): 36 s on 16 vCPUs (AMD EPYC).", "PBEsol states of a free atom in the DFT code (1 atoms): 16 s on 8 vCPUs (AMD EPYC).", "PBEsol points that settle a saddle, and its search for lower states, in the DFT code, 34 runs (73 atoms): 33 to 144 s each on one H100.", "PBEsol points that settle a minimum, and its search for lower states, in the DFT code, 10 runs (73 atoms): 25 to 70 s each on one H100.", "PBEsol single points that steer the search in the DFT code, 71 runs (73 atoms): 10 to 30 s each on one H100.", "HSE06+D3(BJ) single point of a clean slab, with the search for lower states, in the DFT code (72 atoms): 26 s on one H100.", "HSE06+D3(BJ) states of a free atom in the DFT code (1 atoms): 33 s on 8 vCPUs (AMD EPYC).", "HSE06+D3(BJ) single point of a clean slab, for its band edges, in the DFT code (72 atoms): 10 s on one H100.", "HSE06+D3(BJ) single points, with the search for lower states, in the DFT code (73 atoms): 94 s on one H100.", "r²SCAN+rVV10 points that settle a minimum, and its search for lower states, in the DFT code (73 atoms): 39 s on one H100."]}